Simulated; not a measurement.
{"formula": "PdPt4InGe", "space_group": "P4/mmm", "property": "optical response and colour of a metal", "method": {"name": "r²SCAN", "program": "dft", "known_error": "In our tests on 21 metals, its reflectance near 633 nm missed the measured one by 4 percentage points in the median, but by 19 to 28 in copper, TiN and AuAl₂, and in an earlier test by 38 in VN."}, "notes": ["The spectrum is that of independent particles, without local fields or spin–orbit coupling. The free electrons' damping isn't calculated, but taken as 0.1 eV. The transitions between bands are smeared by 0.1 eV, and their lifetimes, which would smooth peaks and dips, are left out.", "A reflectance is a flat surface's at normal incidence, and the colour is that of its mirror reflection in daylight. They and ε are means over polarisations. The film is free-standing and has that mean ε, and the sunlight is AM1.5G. The sphere is far smaller than the wavelength, and a value for a range is a mean over photon energy. The dip is the lowest clear local minimum from 390 to 750 nm, and its place is only rough.", "The lowest plasmon is taken as the first energy at which ε₁ rises through zero with an ε₂ under 2, or under 5 if that zero is sharp. The strongest peak of energy loss can lie far higher. Over 8 eV ε₁ often grazes zero, so the plasmon can be many eV wide, and another zero could have counted. Its energy hasn't been tested against measurement."], "values": {"unscreened_plasma_energy_of_free_electrons_eV": 5.04, "least_unscreened_plasma_energy_over_polarisations_eV": 4.7, "polarisation_of_plasmon_and_onset": "none, as they are those of the mean ε", "lowest_plasmon_eV": 20.71, "interband_onset_eV": null, "reflectance_percent": {"450 nm": 62, "550 nm": 58, "633 nm": 59, "650 nm": 59}, "permittivity_at_633_nm": {"ε1": -3.7, "ε2": 22}, "dip_in_reflectance": {"wavelength_nm": 560, "reflectance_percent": 58}, "interband_ε2": {"0.5 eV": 36, "0.75 eV": 24, "1 eV": 46, "1.25 eV": 55, "1.5 eV": 30, "2 eV": 22, "3 eV": 13, "5 eV": 6.1}, "plasmonic_quality_−ε1/ε2_at_633_nm": 0.17, "colour_CIELAB": {"L*": 81, "a*": 0, "b*": -3, "C*": 3}, "sunlight_absorbed_by_an_opaque_piece_percent": 36, "daylight_through_a_10_nm_film_percent": 19, "width_of_hyperbolic_range_eV": 0.0, "absorption_of_a_small_sphere_in_water_um2_per_um3": {"400 to 700 nm": 14, "700 to 1350 nm": 3.9}, "mean_interband_ε2_from_800_to_2500_nm": 38}, "structure": {"cell": {"a": 3.991, "c": 7.151}, "sites": [["Pd", "1a", 0, 0, 0], ["Pt", "4i", 0, 0.5, 0.2863], ["In", "1c", 0.5, 0.5, 0], ["Ge", "1b", 0, 0, 0.5]], "relaxed_in": "r²SCAN", "starting_structure": "a calculated one from the Open Quantum Materials Database"}, "ground_state": {"method": "r²SCAN", "program": "dft", "energy_above_hull_meV_per_atom": 0, "magnetic_order": "none"}, "notes_on_the_results": {"notes": ["The free electrons' plasma energy is 5.04 eV (5.2 across c and 4.7 along c). The mean ε₁ first rises through zero at 0.79 eV, but with an ε₂ of 30 that is too damped to count as a plasmon. The lowest zero that is sharp, or has little loss, is the plasmon at 20.71 eV.", "Up to 8 eV, the mean ε₂ of the transitions between bands has a local peak of 61 at 1.2 eV. It is already over 1 at 0.3 eV, the lowest energy that is looked at, so no onset is given. A clear window, in which it stays under 1 just above the plasmon, is looked for only where the plasmon lies under 5 eV.", "At 633 nm, depending on the polarisation, it reflects 56% across c and 65% along c, a contrast of 10 points by the unrounded values.", "The absorption of a small sphere of it in water has no strong, clear peak between 0.5 and 5 eV, but rises to 72 μm² per μm³ by 5 eV. The sphere's plasmon needs ε₁ near −3.5 and a small ε₂.", "From 6.20 eV to 7.02 eV, ε₁ is negative for one polarisation and positive for another, and that is the widest of several such stretches. But to count as hyperbolic it has to be larger in size than ε₂ in both, and no such range is 0.05 eV wide. Within that stretch it comes nearest at 6.36 eV, where ε is −0.23 + 5.8i across c and 1.9 + 6.4i along c."]}, "run_times": {"this_property": ["r²SCAN single point with independent-particle optics (7 atoms, 512 k-points, 60 empty bands): 7.4 min on 4 vCPUs (AMD EPYC)."]}}